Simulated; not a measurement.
{"property": "formation energy and charge levels of a defect in a 2D semiconductor or insulator", "host": "monolayer phosphorene (black phosphorus)", "formula": "P", "defect": "an adatom of Zn", "symbol": "Zn_ad", "series": ["Adatoms on monolayer phosphorene, with what is put in changing", "Monolayers with Zn as an adatom, with the host changing"], "method": "Plane-wave PAW DFT in our DFT code, on a free-standing monolayer that repeats only in its plane, with no symmetry and no vibrations. r²SCAN+rVV10 made 95 rough relaxations in a cell of 48 sites at one k-point, from different sites, remade bonds, random moves and net spins, and from the lowest neutral shapes among 120 relaxations in a learned potential. The search had no starts from the learned potential PET-MAD. In 3,051 other cases its starts gave a neutral form over 0.1 eV (4% of a typical gap) below the other first starts' in 1.0%, and such a form of another defect in 2.4%. That test covered only neutral states. r²SCAN+rVV10 relaxed the lowest few at each charge in the main cell of 144 sites at Γ, and HSE06, which has no dispersion here, relaxed the lowest few of those, and each charge's shape at the next. r²SCAN+rVV10 also tried HSE06's lowest. rev-vdW-DF2 relaxed only r²SCAN+rVV10's lowest, or failing that HSE06's. Each of these three functionals has its own lattice, which is held. Forces were brought under 0.025 eV/Å. The charges from −2 to +2 were tried. The screened hybrid is a single point on HSE06's structure. It is r²SCAN with a share of exact exchange that follows the sheet's calculated screening, from 7% at short range to 100% at long range. Spin–orbit coupling is only in the values that name it, which are single points with any moment along the normal. Each listed charge's lowest state in the main cell was tested by our DFT code's search for lower electronic states. A charged cell is corrected to a lone defect by our own form of the dielectric-slab correction (after Komsa and others, Phys. Rev. X 4, 031044), with r²SCAN+rVV10's static polarisabilities and the far atoms' potentials.", "lab_check_and_known_error": "This kind missed its lab check for levels, sites and ionisation energies, and passed it for the type of doping. The levels were measured by tunnelling in Mo and W dichalcogenides on substrates, while these sheets are free, and are themselves uncertain by 0.1 to 0.35 eV. With spin–orbit shifts added, HSE06's one-electron levels missed 21 measured depths by 0.30 eV on average (14% of the gap, against a mark of 10%), mostly by being shallower, and ordered 87% of clearly different pairs rightly. Its charge transition levels missed 12 by 0.29 eV (15%), the screened hybrid's by 0.27 (14%), and both ordered only 55% rightly. HSE06 had the measured type of doping in 24 of 26 cases, and the site, shape or spin in 10 of 14, some of them measured on thicker crystals, and two hosts' ionisation energies missed by 3% on average. Before doubtful measurements were set aside those were 25 of 29, 10 of 15 and, for three hosts, 6%. No formation energy was checked against a measurement. In r²SCAN+rVV10, and mostly in Mo and W dichalcogenides, a cell about twice as large moved formation energies and levels by 0.02 eV on average (under 1% of the mean energy or gap), though a shallow carrier's can move by 0.2. In that functional VASP repeated 49 formation energies to 0.02 eV on average (0.7% of their mean size), and 99 levels to under 0.01 eV (0.3% of the gap). In 59 cases from across this kind, a search with three times the starts found an HSE06 state that was over 0.1 eV lower (4% of a typical gap) at 10 of 195 charges, by up to 0.85 eV, though at none in a Mo or W dichalcogenide.", "definitions": "A defect counts as named while its guests stay near their sites and no other atom leaves its own by most of a bond. Other defects of the same atoms, such as swaps, weren't searched in full. Charge transition levels are thermodynamic, between the lowest shapes and spins found at each charge, and include the weakly screened energy of charging a sheet in vacuum. Of the band gaps, only the screened hybrid's and G₀W₀'s have that energy too, so a level just beyond another method's edge (a negative depth) can be inside a free sheet's gap. The screened hybrid's depths can be a few tenths of an eV too large, as its gap is mostly wider than G₀W₀'s and lacks spin–orbit coupling. A substrate or a dielectric would narrow the gap, and make donors and acceptors shallower. A carrier spreads over the cell if its mean weight on the outer half of the atoms is over 60% of that on all. A charge that is only such a carrier isn't counted, and a method that doesn't hold a charge has no value for its levels. A defect that is positive at mid-gap acts as a donor, and one that is negative as an acceptor, while a neutral one may still be a deep trap. There two charges are given where a level lies within 0.1 eV, and a neutral defect's spread carrier counts as given up. The screening length is 2π times the in-plane polarisability. One-electron levels are Kohn–Sham eigenvalues above that method's valence band, aligned by the far atoms with no charge correction. They're among the ten bands on either side of the last filled one, less those that spread over the cell. Without spin or spin–orbit coupling each holds two electrons. HSE06's solid reservoirs have r²SCAN+rVV10's cells, which are scaled to its own minimum unless they hold layers, chains or molecules. In a limit that is rich in one of the host's elements, the monolayer sets the other's, and no further compound is considered. A method in which the monolayer is unstable against its elements has no such limits. Heights count from the bent sheet, and nearest atoms are in Å from the defect's middle, with z along the normal. Moments are Hirshfeld's. A small v is a vacancy.", "notes": ["Zn_ad(0) is counted, in r²SCAN+rVV10 and the runs that start from it, with another shape. There: One P lies 1.21 Å outwards and 0.83 Å sideways from a site of P, with 2 P at 2.23 Å and 1 Zn at 2.27 Å. From it, that site's other neighbours are 1 P at 3.98 Å. One Zn lies 0.18 Å outwards and 1.10 Å sideways from a site of P, with 4 P at 2.27, 2.35 and 2.63 (×2) Å. The sheet bends by 0.4 Å across the cell.", "In HSE06 the level to the charge +2 lies well inside the valence band, and isn't listed.", "At the charge -1, r²SCAN+rVV10 didn't hold a further electron at the defect.", "At the charge -2, r²SCAN+rVV10 didn't hold a further electron at the defect.", "In HSE06 the charge +1 is stable over less than 0.15 eV, which is within the method's error."], "host_values": {"lattice_constants_Å": {"HSE06": [3.284, 4.583], "r²SCAN+rVV10": [3.288, 4.587], "rev-vdW-DF2": [3.309, 4.541]}, "bonds_in_HSE06_Å": {"P–P": [2.2, 2.23]}, "band_gap_eV": {"HSE06": 1.6, "screened hybrid": 2.15, "r²SCAN+rVV10": 1.03, "rev-vdW-DF2": 0.78, "r²SCAN+rVV10 with spin–orbit coupling": 1.03, "G₀W₀ from r²SCAN, on HSE06's structure": 2.18}, "valence_band_from_the_vacuum_eV": {"HSE06": -5.46, "screened hybrid": -5.76, "r²SCAN+rVV10": -5.2, "rev-vdW-DF2": -5.16, "r²SCAN+rVV10 with spin–orbit coupling": -5.2}, "static_screening_length_in_r²SCAN+rVV10_Å": 32.4}, "formation_energy_when_neutral_eV": {"caution": "Some of these results are doubtful; see the notes after them.", "from hcp Zn": {"HSE06": 1.07, "r²SCAN+rVV10": 1.12, "rev-vdW-DF2": 0.99}, "notes_on_the_results": {"caution": ["At the charge 0, r²SCAN+rVV10 has another shape or spin than HSE06, and rev-vdW-DF2 starts from that."]}}, "energy_released_as_the_free_neutral_atom_joins_the_sheet_eV": {"HSE06": 0.11, "r²SCAN+rVV10": 0.56, "rev-vdW-DF2": 0.11}, "charge_with_the_Fermi_level_at_mid_gap": {"HSE06": "0", "screened hybrid": "0", "r²SCAN+rVV10": "0", "rev-vdW-DF2": "0"}, "charges_stable_within_the_gap": {"HSE06": [1, 0], "screened hybrid": [1, 0]}, "charge_transition_levels": [{"transition": "(+1/0)", "caution": "Some of these results are doubtful; see the notes after them.", "from_the_vacuum_eV": {"HSE06": -5.41, "screened hybrid": -5.28, "r²SCAN+rVV10": -5.45, "rev-vdW-DF2": -5.45, "r²SCAN+rVV10 with spin–orbit coupling": -5.45}, "above_the_valence_band_eV": {"HSE06": 0.05, "screened hybrid": 0.48, "r²SCAN+rVV10": -0.26, "rev-vdW-DF2": -0.3, "r²SCAN+rVV10 with spin–orbit coupling": -0.26}, "below_the_conduction_band_eV": {"HSE06": 1.54, "screened hybrid": 1.67, "r²SCAN+rVV10": 1.29, "rev-vdW-DF2": 1.08, "r²SCAN+rVV10 with spin–orbit coupling": 1.29}, "notes_on_the_results": {"caution": ["At the charge 0, r²SCAN+rVV10 has another shape or spin than HSE06, and rev-vdW-DF2 starts from that."]}}], "agreement_of_the_methods": "HSE06, r²SCAN+rVV10 and rev-vdW-DF2 agree on the sign of the formation energy from the elements, and span 0.13 eV, or 12% of the largest. HSE06, screened hybrid, r²SCAN+rVV10 and rev-vdW-DF2 agree on its charge at mid-gap. From the vacuum, the 4 functionals' (+1/0) levels span 0.17 eV, or 11% of HSE06's gap.", "states": [{"charge": 1, "method": "HSE06", "net_spin_μB": 1, "structure": "One Zn lies 1.56 Å beyond the sheet's outer plane of atoms, in a hollow, with 3 P at 2.48 and 2.62 (×2) Å. The sheet bends by 0.2 Å across the cell.", "largest_moments_μB": ["Zn 0.60", "P 0.06", "P 0.05", "P 0.05"], "Bader_charges_e": ["Zn +0.50"], "one_electron_levels_in_the_gap_eV": {"HSE06": ["1.47: up, empty, 97% on P", "1.59: up, empty, 97% on P", "0.94: down, empty, 63% on P, 37% on Zn", "1.48: down, empty, 98% on P"], "r²SCAN+rVV10 with spin–orbit coupling": ["0.56: empty"]}, "charge_correction_eV": 0.62, "nearest_atoms": ["Zn 0.00 0.00 2.47", "P 0.00 1.84 0.81", "P 1.59 -1.35 0.88", "P -1.59 -1.35 0.88", "P 0.00 -2.86 0.91"]}, {"charge": 0, "method": "HSE06", "net_spin_μB": 0, "structure": "One Zn lies 2.72 Å beyond the sheet's outer plane of atoms, in a hollow, with 3 P at 3.35 (×2) and 3.39 Å. No covalent bond's length joins the Zn to the sheet.", "Bader_charges_e": ["Zn +0.07"], "one_electron_levels_in_the_gap_eV": {"HSE06": [], "r²SCAN+rVV10 with spin–orbit coupling": []}, "nearest_atoms": ["Zn 0.00 0.00 3.70", "P -1.64 1.02 0.97", "P 1.64 1.02 0.97", "P 0.00 -2.01 0.97", "P 0.00 2.50 1.01"], "next_states_found": [{"higher_by_eV": {"HSE06": 0.0}, "net_spin_μB": 0, "structure": "One P lies 1.23 Å outwards and 0.89 Å sideways from a site of P, with 2 P at 2.23 Å and 1 Zn at 2.28 Å. From it, that site's other neighbours are 1 P at 4.00 Å. One Zn lies 0.24 Å outwards and 1.07 Å sideways from a site of P, with 4 P at 2.28, 2.37 and 2.67 (×2) Å. The sheet bends by 0.3 Å across the cell."}]}], "lowest_neutral_shapes_of_the_search": [{"method": "r²SCAN+rVV10, roughly, in the small cell", "above_the_lowest_eV": 0.0, "net_spin_μB": 0, "structure": "One P lies 1.20 Å outwards and 0.90 Å sideways from a site of P, with 2 P at 2.22 Å and 1 Zn at 2.28 Å. From it, that site's other neighbours are 1 P at 4.01 Å. One Zn lies 0.18 Å outwards and 1.06 Å sideways from a site of P, with 4 P at 2.28, 2.36 and 2.65 (×2) Å. The sheet bends by 0.2 Å across the cell."}, {"method": "r²SCAN+rVV10, roughly, in the small cell", "above_the_lowest_eV": 0.35, "net_spin_μB": 0, "structure": "One Zn lies 2.15 Å beyond the sheet's outer plane of atoms, in a hollow, with 3 P at 2.84 and 2.95 (×2) Å."}], "run_times": ["r²SCAN+rVV10 single point in our DFT code (48 atoms): 12 s on 4 vCPUs (AMD EPYC).", "r²SCAN+rVV10 rough relaxations of the search, up to eight in turn, in our DFT code, 17 runs (49 atoms): 36 to 1,156 s each on 4 vCPUs (AMD EPYC 9755).", "relaxations with a learned potential, and not DFT (49 atoms): 3 s on one shared H100.", "r²SCAN+rVV10 single point in our DFT code, 5 runs (144 to 145 atoms): 32 to 142 s each on 16 vCPUs (AMD EPYC, AMD EPYC 9755).", "r²SCAN+rVV10 relaxation in our DFT code, 9 runs (145 atoms): 184 to 481 s each on 16 vCPUs (AMD EPYC 9755, Intel Xeon 6975P-C).", "HSE06 single point in our DFT code (144 atoms): 13 s on one H200.", "HSE06 relaxation in our DFT code, 8 runs (145 atoms): 13 to 44 s each on one H100.", "HSE06 search for a lower electronic state in our DFT code, 4 runs (145 atoms): 29 to 39 s each on one H100.", "r²SCAN+rVV10 search for a lower electronic state in our DFT code, 3 runs (145 atoms): 248 to 286 s each on 16 vCPUs (AMD EPYC 9755, Intel Xeon 6975P-C).", "screened hybrid single point in our DFT code (144 atoms): 35 s on one H200.", "screened hybrid single point with a search for a lower electronic state in our DFT code, 3 runs (145 atoms): 40 to 78 s each on one H100.", "rev-vdW-DF2 single point in our DFT code (144 atoms): 20 s on 16 vCPUs (AMD EPYC).", "rev-vdW-DF2 relaxation with a search for a lower electronic state in our DFT code, 3 runs (145 atoms): 136 to 612 s each on 16 vCPUs (AMD EPYC 9755).", "r²SCAN+rVV10 spin–orbit single point in our DFT code (144 atoms): 10 s on one H100.", "r²SCAN+rVV10 spin–orbit single point with a search for a lower electronic state in our DFT code, 3 runs (145 atoms): 11 to 26 s each on one H100."]}